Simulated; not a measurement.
{"formula": "V4InGeN2", "space_group": "P-6m2", "property": "optical response and colour of a metal", "method": {"name": "r²SCAN", "program": "dft", "known_error": "In our tests on 21 metals, its reflectance near 633 nm missed the measured one by 4 percentage points in the median, but by 19 to 28 in copper, TiN and AuAl₂, and in an earlier test by 38 in VN."}, "notes": ["The spectrum is that of independent particles, without local fields or spin–orbit coupling. The free electrons' damping isn't calculated, but taken as 0.1 eV. The transitions between bands are smeared by 0.1 eV, and their lifetimes, which would smooth peaks and dips, are left out.", "A reflectance is a flat surface's at normal incidence, and the colour is that of its mirror reflection in daylight. They and ε are means over polarisations. The film is free-standing and has that mean ε, and the sunlight is AM1.5G. The sphere is far smaller than the wavelength, and a value for a range is a mean over photon energy.", "These are the figures of the magnetic order that is given, and can change much with that order. The plasma energy and colour can be far off if the moments are false.", "The lowest plasmon is taken as the first energy at which ε₁ rises through zero with an ε₂ under 2, or under 5 if that zero is sharp. The strongest peak of energy loss can lie far higher. Over 8 eV ε₁ often grazes zero, so the plasmon can be many eV wide, and another zero could have counted. Its energy hasn't been tested against measurement.", "The remaining notes are on the crystal's structure and ground state.", "r²SCAN can give a metal moments that are too large, or that the real one lacks, and can choose the wrong order."], "values": {"unscreened_plasma_energy_of_free_electrons_eV": 2.79, "least_unscreened_plasma_energy_over_polarisations_eV": 1.74, "polarisation_of_plasmon_and_onset": "across c", "lowest_plasmon_eV": 15.43, "interband_onset_eV": null, "reflectance_percent": {"450 nm": 46, "550 nm": 48, "633 nm": 49, "650 nm": 50}, "permittivity_at_633_nm": {"ε1": 1.8, "ε2": 17}, "interband_ε2": {"0.5 eV": 56, "0.75 eV": 47, "1 eV": 45, "1.25 eV": 33, "1.5 eV": 27, "2 eV": 16, "3 eV": 14, "5 eV": 11}, "colour_CIELAB": {"L*": 75, "a*": 0, "b*": 2, "C*": 2}, "sunlight_absorbed_by_an_opaque_piece_percent": 44, "daylight_through_a_10_nm_film_percent": 27, "width_of_hyperbolic_range_eV": 0.0, "absorption_of_a_small_sphere_in_water_um2_per_um3": {"400 to 700 nm": 14, "700 to 1350 nm": 5.1}, "mean_interband_ε2_from_800_to_2500_nm": 41}, "structure": {"cell": {"a": 3.036, "c": 12.754}, "sites": [["V", "2g", 0, 0, 0.3432], ["V", "2h", "1/3", "2/3", 0.1838], ["In", "1a", 0, 0, 0], ["Ge", "1d", "1/3", "2/3", 0.5], ["N", "2i", "2/3", "1/3", 0.2621]], "relaxed_in": "r²SCAN", "starting_structure": "a calculated one from the Open Quantum Materials Database"}, "ground_state": {"method": "r²SCAN", "program": "dft", "energy_above_hull_meV_per_atom": 82, "magnetic_order": "ferrimagnetic"}, "notes_on_the_results": {"notes": ["The free electrons' plasma energy is 2.79 eV (3.2 across c and 1.7 along c). The plasmon is given for light polarised across c, where the crystal conducts best. That polarisation's ε₁ first rises through zero at 1.35 eV, but with an ε₂ of 25 that is too damped to count as a plasmon. The lowest zero that is sharp, or has little loss, is the plasmon at 15.43 eV.", "For light polarised across c, the ε₂ of the transitions between bands is already over 1 at 0.3 eV, the lowest energy that is looked at, so no onset is given. A clear window, in which it stays under 1 just above the plasmon, is looked for only where the plasmon lies under 5 eV.", "At 633 nm, depending on the polarisation, it reflects 47% across c and 53% along c, a contrast of 6 points.", "The absorption of a small sphere of it in water has no strong, clear peak between 0.5 and 5 eV, but rises to 46 μm² per μm³ by 5 eV. The sphere's plasmon needs ε₁ near −3.5 and a small ε₂.", "From 4.61 eV to 5.51 eV, ε₁ is negative for one polarisation and positive for another, and that is the widest of several such stretches. But to count as hyperbolic it has to be larger in size than ε₂ in both, and no such range is 0.05 eV wide. Within that stretch it comes nearest at 5.17 eV, where ε is −2.6 + 10i across c and 2.6 + 9.8i along c."]}, "run_times": {"this_property": ["r²SCAN single point with independent-particle optics (8 atoms, 1,024 k-points, 99 bands, k·p interpolation between the k-points, spin-polarised): 1.8 min on 4 vCPUs (AMD EPYC)."]}}